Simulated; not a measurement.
{"property": "how strain changes a point defect's energies", "host": "L1₂ Al3Sc", "formula": "Al3Sc", "defect": "Zn on a site of Sc", "symbol": "Zn_Sc", "method": "Plane-wave PAW DFT, in a supercell of 108 sites with 6×6×6 k-points, Methfessel–Paxton smearing of 0.2 eV and the defect's own symmetry, at 0 K and without vibrations, dispersion or spin–orbit coupling. It started on that site and was rattled and relaxed, and no other site was searched. PBEsol relaxed the atoms to 0.005 eV/Å without strain, and to 0.01 at each strain of the series. r²SCAN and RPBE each moved the atoms again, without strain. Each method has its own lattice and elastic constants, and its cutoff's middle is 390 eV in PBEsol, 450 eV in r²SCAN and 390 eV in RPBE. Each relaxed cell was searched for lower electronic states of that symmetry. A strained one starts from the unstrained structure and magnetic order, so another form may come lower under strain. Dipoles come from the stress less the perfect supercell's, averaged over the defect's own symmetry.", "known_error": "On about 4×4×4 k-points the main method (PBEsol, or RPBE in Fe, Co and Ni) missed 63 measured volumes of solutes and vacancies in elemental metals by just over 25% of their mean size on average, with every clear sign right, which narrowly fails a mark that was set beforehand. It was worst in iron and for both vacancies that were checked, whose contractions came out about twice the measured ones. No compound was checked. The series' departures from straight lines depend on the k-mesh, and are unsure.", "definitions": "Strain and stress are positive in tension. The conventional cell's a lies along x and its b in the plane of x and y, and tensors are listed as xx, yy, zz, yz, xz and xy. The elastic dipole is minus the formation energy's slope in the strain, with the atoms' chemical potentials fixed. The relaxation volume is that energy's slope in the pressure, where 1 Å³ is 6.24 meV/GPa. It's the crystal's change of volume at a fixed number of sites. An atom's listed neighbours are only its nearest, and may leave out bonds that are over about a tenth longer. Under biaxial strain the crystal is a film on the named plane with a free face, and under uniaxial stress a bar along the named direction with free sides, both by linear elasticity.", "notes": [], "host_crystal": {"space_group": "Pm-3m", "a_b_c_Å": {"PBEsol": [4.071, 4.071, 4.071], "r²SCAN": [4.086, 4.086, 4.086], "RPBE": [4.138, 4.138, 4.138]}, "volume_per_atom_Å3": {"PBEsol": 16.87, "r²SCAN": 17.06, "RPBE": 17.71}, "bulk_modulus_GPa": {"PBEsol": 92, "r²SCAN": 94, "RPBE": 83}, "elastic_constants_in_PBEsol_GPa": {"C11": 192, "C12": 42, "C44": 78}}, "structure_in_PBEsol": {"point_group_within_0.04_Å": "m-3m", "in_words": "One Zn has 12 Al at 2.83 Å, and lies on a site of Sc, which in the perfect crystal has 12 neighbours at a mean 2.88 Å.", "nearest_atoms_Å": ["Zn 0.00 0.00 0.00", "Al 0.00 2.00 2.00", "Al 2.00 0.00 2.00", "Al 2.00 2.00 0.00", "Al 0.00 -2.00 -2.00", "Al -2.00 -2.00 0.00", "Al 0.00 2.00 -2.00", "Al 2.00 0.00 -2.00", "Al -2.00 0.00 2.00", "Al -2.00 2.00 0.00", "Al -2.00 0.00 -2.00", "Al 0.00 -2.00 2.00", "Al 2.00 -2.00 0.00"]}, "Bader_charges_and_volumes_in_PBEsol": "Zn -0.42 e and 17.0 Å³; the perfect host's Al -0.36 e and 18.4 Å³; the perfect host's Sc +1.09 e and 12.2 Å³", "elastic_dipole_eV": {"PBEsol": [0.0, 0.0, 0.0, 0.0, 0.0, 0.0], "r²SCAN": [-0.7, -0.7, -0.7, 0.0, 0.0, 0.0], "RPBE": [0.1, 0.1, 0.1, 0.0, 0.0, 0.0]}, "relaxation_volume_Å3": {"PBEsol": 0.0, "r²SCAN": -1.1, "RPBE": 0.2}, "slopes_of_the_formation_energy": {"meV_per_%_of_biaxial_strain": {"(0 0 1)": {"PBEsol": 0, "r²SCAN": 11, "RPBE": -2}}, "meV_per_%_of_strain_under_uniaxial_stress": {"[1 0 0]": {"PBEsol": 0, "r²SCAN": 4, "RPBE": -1}}}, "agreement_of_the_methods": "Each of the defect's volumes and slopes has 3 methods. Of the 2 that aren't close to zero, they differ on the sign of 2 (the volume of the defect and the biaxial slope for the defect on (0 0 1)), and their range is a median 119% of the largest size.", "series_in_PBEsol": {"hydrostatic_pressure": {"volume_change_%": [-1.5, 0.0, 1.5], "pressure_GPa": [1.42, 0.0, -1.33], "defect": {"change_in_formation_energy_meV": [-1, 0, -1], "mean_distance_from_Zn_to_its_12_nearest_Al_Å": [2.82, 2.835, 2.849]}}, "biaxial_strain_on_(0 0 1)": {"strain_%": [-2.0, -1.0, 0.0, 1.0, 2.0], "stress_GPa": [-4.75, -2.26, 0.0, 2.05, 3.88], "volume_change_per_unit_strain": 1.56, "defect": {"change_in_formation_energy_meV": [-22, -5, 0, -4, -16], "mean_distance_from_Zn_to_its_12_nearest_Al_Å": [2.807, 2.821, 2.835, 2.849, 2.863]}}, "uniaxial_stress_along_[1 0 0]": {"strain_%": [-1.0, 0.0, 1.0], "stress_GPa": [-1.79, 0.0, 1.74], "volume_change_per_unit_strain": 0.64, "defect": {"change_in_formation_energy_meV": [-3, 0, -2], "mean_distance_from_Zn_to_its_12_nearest_Al_Å": [2.829, 2.835, 2.84]}}}, "run_times": ["PBEsol relaxation, in the DFT code (108 atoms): 14 s on 32 vCPUs (AMD EPYC).", "PBEsol relaxation and search for lower states of the perfect supercell, in the DFT code (108 atoms): 32 s on 32 vCPUs (AMD EPYC).", "PBEsol relaxation and search for lower states, in the DFT code (108 atoms): 70 s on 32 vCPUs (AMD EPYC).", "PBEsol relaxations and searches for lower states under strain of the perfect supercell, in the DFT code, 3 runs (108 atoms): 64 to 221 s each on 32 vCPUs (AMD EPYC).", "PBEsol relaxations and searches for lower states under strain, in the DFT code, 3 runs (108 atoms): 166 to 405 s each on 32 vCPUs (Intel Xeon).", "r²SCAN relaxation and search for lower states of the perfect supercell, in the DFT code (108 atoms): 53 s on 32 vCPUs (AMD EPYC).", "r²SCAN relaxation and search for lower states, in the DFT code (108 atoms): 159 s on 32 vCPUs (Intel Xeon).", "RPBE relaxation and search for lower states of the perfect supercell, in the DFT code (108 atoms): 46 s on 32 vCPUs (AMD EPYC).", "RPBE relaxation and search for lower states, in the DFT code (108 atoms): 87 s on 32 vCPUs (Intel Xeon)."]}